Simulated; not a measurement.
{"formula": "CaPt2", "space_group": "P6_3/mmc", "property": "optical response and colour of a metal", "method": {"name": "r²SCAN", "program": "dft", "known_error": "In our tests on 21 metals, its reflectance near 633 nm missed the measured one by 4 percentage points in the median, but by 19 to 28 in copper, TiN and AuAl₂, and in an earlier test by 38 in VN."}, "notes": ["The spectrum is that of independent particles, without local fields or spin–orbit coupling. The free electrons' damping isn't calculated, but taken as 0.1 eV. The transitions between bands are smeared by 0.1 eV, and their lifetimes, which would smooth peaks and dips, are left out.", "A reflectance is a flat surface's at normal incidence, and the colour is that of its mirror reflection in daylight. They and ε are means over polarisations. The film is free-standing and has that mean ε, and the sunlight is AM1.5G. The sphere is far smaller than the wavelength, and a value for a range is a mean over photon energy.", "The lowest plasmon is taken as the first energy at which ε₁ rises through zero with an ε₂ under 2, or under 5 if that zero is sharp.", "The remaining notes are on the crystal's structure and ground state.", "A real form can lie above another if it is made at high pressure or temperature. DFT can also misrank two forms, as r²SCAN puts rutile above anatase, and hcp Co above bcc."], "values": {"unscreened_plasma_energy_of_free_electrons_eV": 3.1, "least_unscreened_plasma_energy_over_polarisations_eV": 2.57, "polarisation_of_plasmon_and_onset": "across c", "lowest_plasmon_eV": null, "interband_onset_eV": null, "reflectance_percent": {"450 nm": 50, "550 nm": 52, "633 nm": 59, "650 nm": 60}, "permittivity_at_633_nm": {"ε1": -5.4, "ε2": 20}, "interband_ε2": {"0.5 eV": 44, "0.75 eV": 51, "1 eV": 43, "1.25 eV": 41, "1.5 eV": 29, "2 eV": 19, "3 eV": 13, "5 eV": 4.7}, "plasmonic_quality_−ε1/ε2_at_633_nm": 0.28, "colour_CIELAB": {"L*": 78, "a*": 3, "b*": 4, "C*": 5}, "sunlight_absorbed_by_an_opaque_piece_percent": 41, "daylight_through_a_10_nm_film_percent": 27, "width_of_hyperbolic_range_eV": 0.0, "absorption_of_a_small_sphere_in_water_um2_per_um3": {"400 to 700 nm": 17, "700 to 1350 nm": 4.4}, "mean_interband_ε2_from_800_to_2500_nm": 43}, "structure": {"cell": {"a": 5.396, "c": 8.921}, "sites": [["Ca", "4f", "1/3", "2/3", 0.0651], ["Pt", "2a", 0, 0, 0], ["Pt", "6h", 0.8312, 0.6624, 0.25]], "relaxed_in": "r²SCAN", "starting_structure": "a calculated one from the Materials Project"}, "ground_state": {"method": "r²SCAN", "program": "dft", "energy_above_hull_meV_per_atom": 62, "magnetic_order": "none"}, "notes_on_the_results": {"notes": ["The free electrons' plasma energy is 3.10 eV (3.3 across c and 2.6 along c). The plasmon is given for light polarised across c, where the crystal conducts best. That polarisation's ε₁ first rises through zero at 0.49 eV, but with an ε₂ of 53 that is too damped to count as a plasmon. That polarisation has no plasmon up to 24 eV.", "Up to 8 eV, the mean ε₂ of the transitions between bands has a local peak of 54 at 0.7 eV. For light polarised across c, the ε₂ of the transitions between bands is already over 1 at 0.3 eV, the lowest energy that is looked at, so no onset is given.", "At 633 nm, depending on the polarisation, it reflects 61% across c and 55% along c, a contrast of 6 points.", "The absorption of a small sphere of it in water has no strong, clear peak between 0.5 and 5 eV, but rises to 97 μm² per μm³ by 5 eV. The sphere's plasmon needs ε₁ near −3.5 and a small ε₂.", "From 6.58 eV to 7.37 eV, ε₁ is negative for one polarisation and positive for another, and that is the widest of several such stretches. But to count as hyperbolic it has to be larger in size than ε₂ in both, and no such range is 0.05 eV wide. Within that stretch it comes nearest at 7.18 eV, where ε is 0.56 + 3.7i across c and −0.45 + 2.9i along c.", "The remaining notes are on the crystal's structure and ground state.", "The crystal lies 62 meV per atom above another structure of this formula, one from the Materials Project in space group Fd-3m."]}, "run_times": {"this_property": ["r²SCAN single point with independent-particle optics (12 atoms, 320 k-points, 126 empty bands): 26 min on 4 vCPUs (AMD EPYC)."]}}